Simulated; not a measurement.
{"formula": "RuPd4Pt5", "space_group": "P4/mmm", "property": "magnetic ground state among collinear orders", "method": {"name": "r²SCAN", "program": "dft", "known_error": "On metals with no moment on V to Ni or in an f shell in our tests, it told rightly whether a magnet has a net moment or is an antiferromagnet in 4 of 7, gave moments to 7 of 18 that have no magnetic order, and made weak magnets' moments several times too large. Its competing phases and elements may have used any of our builds. Put on one zero, their energies agreed within 0.13 meV per atom in nine of ten, but about one magnetic run in fifty ended in another state."}, "notes": ["The moments are spins alone, and a site's is that within a sphere whose radius is about 0.4 of its atom's shortest bond.", "A label such as Pd1 counts that element's sites, in the structure's order.", "The values with spin–orbit coupling rest on a further run, with no atom moved and the spins started along c. All the others leave it out."], "caution": "Some of these results are doubtful; see the notes after them.", "structure": {"cell": {"a": 2.754, "c": 19.682}, "sites": [["Ru", "1a", 0, 0, 0], ["Pd", "2g", 0, 0, 0.1972], ["Pd", "2g", 0, 0, 0.3996], ["Pt", "1d", 0.5, 0.5, 0.5], ["Pt", "2h", 0.5, 0.5, 0.0945], ["Pt", "2h", 0.5, 0.5, 0.299]], "relaxed_in": "r²SCAN", "starting_structure": "a calculated one from the Alexandria database"}, "values": {"magnetic_order": "antiferromagnetic", "kind_of_order_is_decided_in_this_method": false, "net_moment_μB_per_formula_unit": 0.0, "site_moments_μB": {"Pd1": [0.11, -0.11], "Pd2": [0.26, -0.26], "Pt1": [0.3, -0.3], "Pt2": [0.03, -0.03], "Pt3": [0.19, -0.19]}, "with_spin_orbit": {"sizes_of_spin_moments_μB": {"Pd": 0.0, "Pt": 0.0}}, "without_it_on_the_same_k_points": {"sizes_of_spin_moments_μB": {"Pd": {"from": 0.16, "to": 0.32}, "Pt": {"from": 0.06, "to": 0.34}}}, "list_of_orders": [{"order": "parallel spins", "energy_meV_per_magnetic_atom": 0}, {"order": "the ground state's order (spins opposed in all of the Pt3–Pt3 pairs at 11.77 Å)", "energy_meV_per_magnetic_atom": 0.2}, {"order": "no moments", "energy_meV_per_magnetic_atom": 0.4}]}, "ground_state": {"method": "r²SCAN", "program": "dft", "energy_above_hull_meV_per_atom": 10}, "notes_on_the_results": {"notes": ["By their coarse meshes of k-points, the list's energies can be several meV off.", "The magnetic order is undecided, since the lowest states are too close to rank with confidence. One of them has a net moment of 1.2 μB per formula unit, and the values are for another. Spins are parallel out to 11.70 Å, and opposed in 1/9 of the Pt3–Pt3 pairs at 11.77 Å and in none of the Pd2–Pt1 pairs at 12.01 Å. DFT often gives a metal weak moments that the real one lacks, so this one's may not be real.", "This is the lowest state found from 31 collinear starts. The list's distances and energies, per magnetic atom, are from rougher runs with fewer k-points, on the structure relaxed from parallel spins. With the full k-points, and relaxed only where that promised a gain, this state lies 0.3 meV per magnetic atom below parallel spins. Relaxing this order promised next to no gain, so its structure is the one to which the parallel start relaxed. The atoms that count as magnetic here are half of the Pd and 3/5 of the Pt.", "The moments vanish in a run with spin–orbit coupling, so the magnetic order that is given may exist only without it."]}}